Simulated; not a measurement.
{"material": "amorphous ZrSiO₄", "defect": "interstitial N", "method": "These results are calculated by density functional theory, in the hybrid HSE06 unless a key names another functional. The film is modelled by 6 periodic cells, with no surface, which were chosen from 8 for a low energy, a wide gap and few dangling bonds. First the learned potential PET-MAD-S 1.6 quenched them from the melt at about 70 K/ps, with springs to keep hot anions from pairing. r²SCAN then aged each by keeping whichever of over 100 local disturbances lowered it, and r²SCAN+rVV10 relaxed it to zero stress. Plain r²SCAN then relaxed its atoms once more. Each site is a random hollow of a cell. The film only relaxes about the defect, and isn't melted or annealed with it, so an impurity that was there during growth may be bonded otherwise. The search can move the defect by a bond or more, and to another place at each charge. Our plane-wave PAW DFT code relaxed each charge at fixed volume and spin, first in r²SCAN (500 eV) from distorted starts and from the neighbouring charges' structures, and then in HSE06 (450 eV) from the best of those, at Γ. Spin–orbit coupling and zero-point motion are left out. Charged cells have Kumagai and Oba's correction, and vertical levels that of Gake et al., both in our own code, with the film's dielectric constants from perturbation theory in r²SCAN, at Γ in one to three of its cells.", "known_error": "In our tests, mostly on vacancies, H and main-group guests in oxides and nitrides, a site's thermodynamic level in HSE06 moved by 0.05 eV in VASP at the same structures (root mean square), by 0.2 in a cell four times as large, and by 0.2 with 60% more starts, which moved a mean of six sites by 0.1. Most hardly moved, and a few by 1 eV or more. Those starts moved HSE06's vertical levels by 0.4 eV, and formation energies in both HSE06 and r²SCAN by 0.2, apart from two sites in Si₃N₄. Where we compared them, HSE06's gaps of such cells lay from about 1.5 eV under measured ones (SiO₂ and AlN) to about 1 over (Nb₂O₅), so whether a level near an edge is in a real film's gap isn't settled.", "check_against_measurements": "In HSE06, eleven vertical levels in amorphous oxides were 0.9 eV from measured absorption, photoemission and detrapping energies (root mean square), which misses our bar of 0.6, though an absorption also has the attraction that these leave out. The error in a change was 1.2 eV, against 2.1 for predicting none. HSE06's thermodynamic levels in two silicate glasses failed against redox potentials in melts: under 80% of pairs were in order, and changes were worse than predicting none. A melt compensates each charge and these cells don't, and the errors follow the defect's charge, by about 1 eV for each unit.", "definitions": "A level is the Fermi level at which two relaxed charges are equal in energy, whatever barrier lies between them. A vertical level keeps the atoms of its first charge, and has no attraction between electron and hole. Each method's edges are its own highest filled and lowest empty levels of the same cell with nothing added. They can be tail states, and they and the film's own traps can lie on the miscoordinated atoms that a fast quench leaves. U is the level at which a charge gains an electron less that at which it loses one. It is given only at sites where every carrier is on or beside the defect, so its mean needn't be the difference of the mean levels. A carrier counts as spread if under about half of it lies in a sphere of 15 atoms' volume. So small a cell can't hold a shallow, hydrogen-like state. A state with no unpaired electron is spin-restricted. Each method has its own state of each charge, which is the lowest that it found, except that one with a spread carrier has to be 0.7 eV lower to count, and one with a carrier trapped elsewhere 0.5 eV. Charges that weren't tried can be lower, as the film itself can trap further carriers. A bond is any contact within 0.45 Å of the covalent radii's sum that no third atom bridges at over 80°. Formation energies have the Fermi level at the method's own valence edge, and exchange atoms with N₂ molecules. They leave out what the glass itself gained, where undoing the defect shows a gain. An atom's spin or share is that in its Voronoi cell.", "charges_tried": ["+1", "0", "−1", "−2", "−3"], "site": "5 of 6", "place_angstrom": [5.45, 6.33, 8.76], "the_host_cells_atoms_by_number_of_bonds_in_r2scan": {"O": {"2": 34, "3": 36, "4": 2}, "Si": {"4": 16, "5": 2}, "Zr": {"5": 5, "6": 8, "7": 3, "8": 2}}, "structure_before_relaxing_made_from_the_r2scan_host": {"lattice_angstrom": [[11.803, -0.205, 0.02], [-0.202, 11.29, 0.054], [0.018, 0.055, 11.088]], "positions_angstrom": {"O1": [4.84, 5.66, 4.87], "O2": [3.04, 10.7, 7.77], "O3": [6.92, 8.67, 2.44], "O4": [7.75, 3.06, 1.81], "O5": [8.9, 2.7, 4.24], "O6": [6.62, 10.91, 5.34], "O7": [11.42, 4.5, 10.16], "O8": [1.6, 6.0, 0.35], "O9": [10.36, 0.57, 4.8], "O10": [9.71, 6.46, 0.41], "O11": [6.8, 9.79, 11.01], "O12": [1.65, 3.48, 7.23], "O13": [2.8, 0.0, 2.19], "O14": [5.56, 0.78, 7.35], "O15": [2.53, 6.04, 6.78], "O16": [4.6, 2.65, 2.06], "O17": [0.1, 8.46, 0.09], "O18": [9.66, 9.51, 0.78], "O19": [3.45, 1.85, 8.62], "O20": [-0.08, 5.3, 6.83], "O21": [6.94, 4.26, 6.98], "O22": [9.38, 7.53, 2.69], "O23": [0.31, 4.27, 1.89], "O24": [11.56, 6.36, 2.24], "O25": [3.39, 4.48, 8.83], "O26": [10.3, 9.24, 7.21], "O27": [2.0, 6.81, 2.85], "O28": [7.68, 6.57, 7.93], "O29": [9.44, 4.84, 2.73], "O30": [5.14, 10.77, 2.9], "O31": [6.4, 9.01, 8.49], "O32": [1.45, 2.07, 1.13], "O33": [4.17, 3.37, 6.58], "O34": [1.29, 8.64, 7.42], "O35": [7.67, 7.07, 4.68], "O36": [1.55, 6.72, 8.95], "O37": [10.91, 10.2, 9.64], "O38": [3.96, 11.21, 5.28], "O39": [0.97, 7.35, 5.25], "O40": [2.26, 9.11, 3.93], "O41": [5.67, 1.91, 4.82], "O42": [4.54, 7.78, 3.48], "O43": [0.74, 11.01, 5.52], "O44": [7.66, 1.37, 10.82], "O45": [4.85, 11.05, 9.63], "O46": [0.52, 0.98, 3.12], "O47": [11.47, 2.11, 9.38], "O48": [3.8, 9.2, 0.56], "O49": [2.64, 4.49, 2.29], "O50": [7.05, 4.51, 3.92], "O51": [8.62, 11.03, 8.54], "O52": [10.36, 7.45, 4.99], "O53": [7.32, 6.33, 1.58], "O54": [0.27, 10.95, 0.82], "O55": [6.78, 4.69, 9.61], "O56": [3.39, 8.17, 6.28], "O57": [9.96, 2.01, 0.9], "O58": [9.12, 4.36, 8.5], "O59": [11.32, 9.68, 3.53], "O60": [10.05, 2.44, 6.69], "O61": [8.86, 8.61, 9.33], "O62": [8.16, 0.5, 2.21], "O63": [6.96, 7.34, 10.33], "O64": [5.2, 5.21, 2.16], "O65": [3.73, 7.69, 8.8], "O66": [4.67, 6.9, 11.0], "O67": [8.72, 9.48, 4.32], "O68": [11.48, 2.94, 4.62], "O69": [10.67, 6.86, 8.58], "O70": [4.23, 4.42, 11.19], "O71": [2.75, 2.14, 4.15], "O72": [1.81, 4.79, 4.79], "Si73": [9.73, 9.84, 8.59], "Si74": [7.65, 4.94, 8.26], "Si75": [3.2, 3.25, 7.83], "Si76": [4.25, 0.46, 8.34], "Si77": [2.5, 7.51, 7.68], "Si78": [9.95, 6.15, 1.97], "Si79": [5.6, 0.52, 5.74], "Si80": [1.34, 0.57, 1.73], "Si81": [8.29, 3.77, 3.19], "Si82": [4.1, 4.13, 1.69], "Si83": [11.12, 9.65, 0.08], "Si84": [11.67, -0.24, 4.31], "Si85": [10.16, 2.16, 5.12], "Si86": [7.5, 7.87, 8.85], "Si87": [8.97, 7.92, 4.28], "Si88": [8.39, 1.69, 1.14], "Si89": [1.3, 5.62, 1.9], "Si90": [1.41, 4.88, 6.36], "Zr91": [2.38, 10.02, 6.02], "Zr92": [6.99, 11.2, 9.65], "Zr93": [3.08, 6.81, 4.72], "Zr94": [0.36, 8.09, 3.58], "Zr95": [11.3, 7.53, 6.87], "Zr96": [6.24, 6.6, 3.38], "Zr97": [5.0, 8.76, 10.14], "Zr98": [8.11, 8.26, 0.83], "Zr99": [10.86, 3.55, 8.13], "Zr100": [7.22, 10.44, 3.47], "Zr101": [1.23, 3.14, 3.44], "Zr102": [3.76, 9.4, 2.48], "Zr103": [5.73, 3.96, 5.52], "Zr104": [11.62, 2.78, 11.2], "Zr105": [4.21, 1.22, 3.32], "Zr106": [3.13, 5.95, 10.06], "Zr107": [11.59, 6.54, 10.23], "Zr108": [6.14, 5.48, 0.19], "N109": [5.45, 6.33, 8.76]}}, "gap_in_hse06_ev": 5.63, "gap_in_r2scan_ev": 4.43, "levels": [{"charges": "+1/0", "above_valence_edge_in_hse06_ev": 1.99, "below_conduction_edge_in_hse06_ev": 3.64, "above_valence_edge_in_r2scan_ev": 1.19}, {"charges": "0/−1", "above_valence_edge_in_hse06_ev": 3.25, "below_conduction_edge_in_hse06_ev": 2.38, "above_valence_edge_in_r2scan_ev": 2.3}, {"charges": "−1/−2", "above_valence_edge_in_hse06_ev": 3.64, "below_conduction_edge_in_hse06_ev": 1.99, "above_valence_edge_in_r2scan_ev": 2.79}, {"charges": "−2/−3", "above_valence_edge_in_hse06_ev": 2.93, "below_conduction_edge_in_hse06_ev": 2.7, "above_valence_edge_in_r2scan_ev": 2.17}, {"charges": "−1/−3", "above_valence_edge_in_hse06_ev": 3.28, "below_conduction_edge_in_hse06_ev": 2.34, "above_valence_edge_in_r2scan_ev": 2.48}], "vertical_levels": [{"from_charge": "+1", "to_charge": "0", "above_valence_edge_in_hse06_ev": 3.96, "below_conduction_edge_in_hse06_ev": 1.67}, {"from_charge": "0", "to_charge": "+1", "above_valence_edge_in_hse06_ev": 0.3, "below_conduction_edge_in_hse06_ev": 5.33}, {"from_charge": "0", "to_charge": "−1", "above_valence_edge_in_hse06_ev": 5.5, "below_conduction_edge_in_hse06_ev": 0.13}, {"from_charge": "−1", "to_charge": "0", "above_valence_edge_in_hse06_ev": 1.47, "below_conduction_edge_in_hse06_ev": 4.16}, {"from_charge": "−2", "to_charge": "−3", "above_valence_edge_in_hse06_ev": 4.47, "below_conduction_edge_in_hse06_ev": 1.16}, {"from_charge": "−3", "to_charge": "−2", "above_valence_edge_in_hse06_ev": 1.58, "below_conduction_edge_in_hse06_ev": 4.05}], "u_by_charge_in_hse06_ev": {"0": 1.26, "−1": 0.39, "−2": -0.71}, "gained_by_the_glass_itself_in_hse06_ev": 0.02, "states_in_hse06": [{"charge": "+1", "unpaired_electrons": 0, "carriers": "on or beside the defect", "lowest_of_the_charges_tried_at_fermi_levels": "below 1.99 eV", "formation_energy_in_hse06_ev": 1.56, "formation_energy_in_r2scan_ev": 2.26, "correction_included_in_hse06_ev": 0.26, "bonds_of_the_added_N": "O at 1.20, Si at 1.88, Zr at 2.35 Å", "new_bonds_between_anions": ["O55–N109 at 1.20 Å"], "other_minima": [{"uncorrected_energy_over_this_in_hse06_ev": 0.1, "unpaired_electrons": 2}, {"uncorrected_energy_over_this_in_hse06_ev": 0.45, "unpaired_electrons": 2}], "unpaired_electrons_tried_in_either_method": [0, 2], "starts": {"HSE06": 3, "r²SCAN": 27}, "largest_force_ev_per_angstrom": 0.03, "relaxed_positions_of_atoms_that_moved_over_0.15_angstrom": {"O11": [6.73, 9.61, 10.96], "O14": [5.52, 0.88, 7.24], "O21": [7.06, 4.13, 6.79], "O31": [6.24, 8.62, 8.58], "O44": [7.76, 1.32, 10.94], "O45": [4.98, 11.15, 9.58], "O55": [6.35, 3.2, 9.49], "O61": [8.8, 8.6, 9.19], "O63": [7.38, 6.97, 10.36], "O65": [3.57, 7.77, 8.81], "O66": [4.86, 6.97, 10.72], "Si74": [7.79, 4.84, 8.01], "Si86": [7.5, 7.69, 8.89], "Zr92": [7.09, 11.16, 9.81], "Zr97": [4.76, 8.97, 9.98], "N109": [6.73, 4.33, 9.49]}}, {"charge": "0", "unpaired_electrons": 1, "carriers": "on or beside the defect", "lowest_of_the_charges_tried_at_fermi_levels": "above 1.99 eV and below 3.25 eV", "formation_energy_in_hse06_ev": 3.55, "formation_energy_in_r2scan_ev": 3.45, "bonds_of_the_added_N": "O at 1.32, Si at 1.76, Zr at 2.13 Å", "new_bonds_between_anions": ["O55–N109 at 1.32 Å"], "atoms_with_most_spin": [{"atom": "N109", "spin": 0.58}, {"atom": "O55", "spin": 0.37, "from_the_added_atom_angstrom": 1.3, "bonds": "N at 1.32, Zr at 2.09 Å"}], "other_minima": [{"uncorrected_energy_over_this_in_hse06_ev": 0.43, "unpaired_electrons": 1}], "unpaired_electrons_tried_in_either_method": [1, 3], "starts": {"HSE06": 3, "r²SCAN": 31}, "largest_force_ev_per_angstrom": 0.016, "relaxed_positions_of_atoms_that_moved_over_0.15_angstrom": {"O4": [7.84, 2.94, 1.88], "O11": [6.7, 9.58, 11.04], "O21": [7.08, 4.27, 6.71], "O31": [6.32, 8.8, 8.61], "O44": [7.77, 1.15, 10.95], "O45": [4.97, 11.12, 9.59], "O55": [6.98, 3.85, 10.31], "O62": [8.28, 0.41, 2.32], "O63": [7.37, 7.07, 10.36], "O66": [4.83, 6.97, 10.78], "Si74": [7.73, 4.96, 8.0], "Si88": [8.49, 1.58, 1.23], "Zr92": [7.09, 11.04, 9.76], "Zr97": [4.79, 8.9, 10.07], "N109": [6.63, 4.71, 9.36]}}, {"charge": "−1", "unpaired_electrons": 0, "carriers": "on or beside the defect", "lowest_of_the_charges_tried_at_fermi_levels": "above 3.25 eV and below 3.28 eV", "formation_energy_in_hse06_ev": 6.8, "formation_energy_in_r2scan_ev": 5.75, "correction_included_in_hse06_ev": 0.07, "bonds_of_the_added_N": "O at 1.43, Zr at 2.14, Zr at 2.17, Zr at 2.18 Å", "new_bonds_between_anions": ["O66–N109 at 1.43 Å"], "other_minima": [{"uncorrected_energy_over_this_in_hse06_ev": 0.59, "unpaired_electrons": 0}], "unpaired_electrons_tried_in_either_method": [0, 2], "starts": {"HSE06": 4, "r²SCAN": 32}, "largest_force_ev_per_angstrom": 0.016, "relaxed_positions_of_atoms_that_moved_over_0.15_angstrom": {"O2": [3.44, 10.39, 7.88], "O3": [6.94, 8.61, 2.6], "O9": [10.49, 0.55, 4.92], "O10": [9.84, 6.41, 0.5], "O11": [7.16, 9.9, 11.27], "O12": [1.6, 3.39, 7.05], "O14": [5.54, 0.93, 7.21], "O15": [2.45, 5.93, 6.69], "O16": [4.48, 2.55, 1.81], "O17": [0.18, 8.47, -0.1], "O18": [9.78, 9.38, 0.85], "O19": [3.27, 1.69, 8.39], "O21": [6.81, 4.31, 7.08], "O25": [3.15, 4.29, 8.92], "O26": [10.39, 9.41, 7.21], "O28": [7.44, 6.66, 8.03], "O30": [5.1, 10.64, 2.81], "O31": [6.26, 9.05, 8.83], "O43": [0.89, 10.96, 5.52], "O45": [4.98, 11.33, 9.63], "O47": [11.32, 2.16, 9.37], "O48": [3.54, 9.52, 0.3], "O50": [7.15, 4.5, 4.08], "O53": [7.39, 6.3, 1.72], "O55": [6.61, 4.82, 9.72], "O56": [3.38, 8.06, 6.18], "O58": [8.96, 4.45, 8.55], "O61": [8.82, 8.69, 9.14], "O63": [7.29, 7.3, 10.52], "O64": [5.33, 5.0, 2.23], "O65": [3.69, 7.49, 8.57], "O66": [4.79, 7.47, 12.16], "O70": [4.19, 4.68, 11.22], "O71": [2.81, 2.18, 3.98], "Si74": [7.47, 5.03, 8.37], "Si75": [3.08, 3.19, 7.76], "Si77": [2.41, 7.38, 7.54], "Si86": [7.42, 7.92, 9.02], "Si90": [1.3, 4.79, 6.25], "Zr91": [2.52, 9.91, 5.91], "Zr92": [7.08, 11.18, 9.89], "Zr97": [4.35, 9.13, 9.66], "Zr98": [8.16, 8.24, 0.99], "Zr99": [10.7, 3.65, 8.17], "Zr102": [3.87, 9.16, 2.23], "Zr105": [4.19, 1.15, 3.14], "Zr108": [6.04, 5.76, 0.27], "N109": [4.59, 7.31, 10.75]}}, {"charge": "−2", "unpaired_electrons": 1, "carriers": "on or beside the defect", "formation_energy_in_hse06_ev": 10.44, "formation_energy_in_r2scan_ev": 8.54, "correction_included_in_hse06_ev": 0.22, "bonds_of_the_added_N": "Si at 1.71, Zr at 2.17, Zr at 2.19 Å", "atoms_with_most_spin": [{"atom": "N109", "spin": 0.72}, {"atom": "O36", "spin": 0.21, "from_the_added_atom_angstrom": 2.2, "bonds": "Si at 1.81, Zr at 2.15, Zr at 2.18 Å"}], "other_minima": [{"uncorrected_energy_over_this_in_hse06_ev": 0.28, "unpaired_electrons": 1}, {"uncorrected_energy_over_this_in_hse06_ev": 0.54, "unpaired_electrons": 1}], "unpaired_electrons_tried_in_either_method": [1], "starts": {"HSE06": 4, "r²SCAN": 35}, "largest_force_ev_per_angstrom": 0.028, "relaxed_positions_of_atoms_that_moved_over_0.15_angstrom": {"O1": [4.81, 5.49, 4.88], "O2": [2.9, 10.54, 7.47], "O3": [6.88, 8.85, 2.59], "O4": [7.75, 3.16, 1.97], "O5": [9.03, 2.62, 4.22], "O6": [6.7, 10.96, 5.48], "O7": [11.23, 4.63, 9.98], "O9": [10.54, 0.46, 4.49], "O10": [9.91, 6.48, 0.7], "O11": [7.84, 9.79, 11.05], "O12": [1.52, 3.42, 7.04], "O13": [2.87, 0.47, 1.57], "O14": [5.36, 0.75, 7.33], "O15": [2.16, 6.03, 6.62], "O17": [0.27, 8.53, 0.2], "O18": [9.93, 9.31, 1.28], "O19": [3.12, 1.71, 8.4], "O20": [-0.34, 5.1, 6.72], "O21": [6.65, 4.17, 7.21], "O22": [9.49, 7.37, 3.05], "O24": [11.87, 6.44, 2.38], "O25": [3.14, 4.33, 8.82], "O26": [10.21, 10.13, 7.39], "O27": [2.39, 6.65, 2.62], "O28": [7.06, 6.58, 8.12], "O29": [9.61, 4.82, 2.9], "O30": [5.46, 11.0, 2.96], "O31": [5.97, 8.93, 9.13], "O32": [1.25, 2.23, 0.51], "O34": [1.11, 8.55, 7.08], "O35": [7.6, 7.18, 4.86], "O37": [10.4, 10.04, 9.88], "O39": [1.64, 8.16, 4.43], "O40": [2.98, 9.9, 3.36], "O42": [4.64, 7.67, 3.59], "O43": [0.91, 11.01, 5.18], "O44": [7.23, 1.35, 11.2], "O45": [4.37, 11.03, 9.6], "O46": [0.6, 1.12, 2.75], "O47": [11.13, 2.19, 9.27], "O48": [5.39, 9.76, 0.49], "O49": [2.65, 4.3, 2.2], "O50": [7.21, 4.51, 4.15], "O51": [8.12, 11.28, 8.85], "O52": [10.14, 7.46, 5.62], "O53": [7.27, 6.4, 1.83], "O54": [0.28, 11.05, 0.51], "O55": [6.76, 4.63, 9.86], "O56": [3.38, 8.01, 6.23], "O57": [9.73, 2.11, 0.73], "O58": [8.91, 4.55, 8.35], "O59": [11.83, 9.7, 3.07], "O60": [9.97, 2.2, 6.62], "O61": [8.51, 8.7, 8.5], "O62": [8.35, 0.6, 2.38], "O63": [7.45, 7.25, 10.55], "O65": [3.07, 8.87, 12.07], "O66": [4.72, 6.99, 10.87], "O67": [8.88, 9.45, 4.41], "O68": [11.6, 2.8, 4.72], "O69": [10.69, 7.27, 8.79], "O72": [1.63, 4.86, 4.66], "Si73": [9.27, 10.17, 8.71], "Si74": [7.36, 4.98, 8.4], "Si75": [2.99, 3.17, 7.72], "Si76": [3.99, 0.35, 8.15], "Si77": [2.3, 7.46, 7.51], "Si78": [10.25, 6.17, 2.26], "Si80": [1.36, 0.83, 1.25], "Si81": [8.41, 3.8, 3.32], "Si84": [11.9, -0.25, 3.91], "Si85": [10.26, 1.98, 5.06], "Si86": [7.22, 7.9, 9.06], "Si87": [9.01, 7.87, 4.55], "Si88": [8.24, 1.76, 1.26], "Si90": [1.14, 4.79, 6.23], "Zr91": [2.48, 9.84, 5.57], "Zr92": [6.65, 11.0, 10.2], "Zr93": [3.05, 6.64, 4.65], "Zr94": [1.48, 8.63, 2.47], "Zr95": [10.91, 8.32, 7.18], "Zr96": [6.27, 6.43, 3.61], "Zr97": [4.14, 9.02, 10.28], "Zr98": [8.28, 8.21, 1.13], "Zr99": [10.54, 3.55, 7.98], "Zr100": [7.44, 10.58, 3.66], "Zr102": [4.69, 9.28, 2.31], "Zr103": [5.68, 3.82, 5.6], "Zr104": [11.35, 2.93, 11.03], "Zr105": [4.03, 0.97, 3.16], "Zr108": [6.14, 5.65, 0.31], "N109": [3.42, 7.63, 8.78]}}, {"charge": "−3", "unpaired_electrons": 0, "lowest_of_the_charges_tried_at_fermi_levels": "above 3.28 eV", "formation_energy_in_hse06_ev": 13.37, "formation_energy_in_r2scan_ev": 10.71, "correction_included_in_hse06_ev": 0.75, "bonds_of_the_added_N": "Si at 1.69, Zr at 2.00, Zr at 2.12 Å", "other_minima": [{"uncorrected_energy_over_this_in_hse06_ev": 0.16, "unpaired_electrons": 0}, {"uncorrected_energy_over_this_in_hse06_ev": 0.28, "unpaired_electrons": 0}], "unpaired_electrons_tried_in_either_method": [0], "starts": {"HSE06": 4, "r²SCAN": 20}, "largest_force_ev_per_angstrom": 0.017, "relaxed_positions_of_atoms_that_moved_over_0.15_angstrom": {"O2": [2.9, 10.62, 7.45], "O3": [6.89, 8.82, 2.59], "O4": [7.77, 3.15, 1.98], "O5": [9.04, 2.63, 4.23], "O6": [6.71, 10.97, 5.47], "O7": [11.15, 4.59, 9.99], "O9": [10.56, 0.45, 4.47], "O10": [9.91, 6.47, 0.7], "O11": [7.88, 9.8, 11.08], "O12": [1.54, 3.46, 7.11], "O13": [2.89, 0.49, 1.55], "O14": [5.38, 0.79, 7.3], "O15": [2.18, 6.07, 6.62], "O17": [0.27, 8.5, 0.13], "O18": [9.97, 9.28, 1.26], "O19": [3.19, 1.77, 8.43], "O20": [-0.34, 5.08, 6.7], "O21": [6.62, 4.21, 7.19], "O22": [9.5, 7.37, 3.06], "O24": [11.87, 6.43, 2.38], "O26": [10.24, 10.18, 7.38], "O27": [2.39, 6.64, 2.64], "O28": [7.11, 6.6, 8.1], "O29": [9.63, 4.81, 2.9], "O30": [5.47, 11.0, 2.95], "O31": [6.05, 8.98, 9.12], "O32": [1.25, 2.21, 0.46], "O33": [4.03, 3.35, 6.49], "O34": [1.12, 8.56, 7.14], "O35": [7.61, 7.18, 4.86], "O36": [1.36, 6.58, 8.89], "O37": [10.42, 10.07, 9.88], "O39": [1.65, 8.18, 4.44], "O40": [2.98, 9.92, 3.35], "O42": [4.64, 7.69, 3.59], "O43": [0.92, 11.02, 5.17], "O44": [7.22, 1.35, 11.21], "O45": [4.4, 11.04, 9.57], "O46": [0.62, 1.12, 2.73], "O47": [11.12, 2.16, 9.26], "O48": [5.4, 9.78, 0.48], "O49": [2.66, 4.29, 2.2], "O50": [7.22, 4.52, 4.14], "O51": [8.14, 11.3, 8.87], "O52": [10.15, 7.48, 5.62], "O53": [7.29, 6.39, 1.81], "O54": [0.33, 11.01, 0.52], "O55": [6.78, 4.65, 9.84], "O57": [9.74, 2.08, 0.74], "O58": [8.9, 4.53, 8.3], "O59": [11.84, 9.7, 3.06], "O60": [9.98, 2.18, 6.61], "O61": [8.56, 8.73, 8.48], "O62": [8.35, 0.59, 2.39], "O63": [7.49, 7.26, 10.53], "O65": [3.06, 8.87, 12.08], "O66": [4.75, 7.02, 10.9], "O67": [8.88, 9.45, 4.41], "O68": [11.62, 2.78, 4.72], "O69": [10.65, 7.28, 8.78], "O72": [1.65, 4.85, 4.69], "Si73": [9.29, 10.21, 8.71], "Si74": [7.37, 5.0, 8.38], "Si75": [3.05, 3.22, 7.73], "Si76": [4.01, 0.4, 8.14], "Si77": [2.29, 7.46, 7.61], "Si78": [10.25, 6.17, 2.25], "Si80": [1.38, 0.83, 1.23], "Si81": [8.42, 3.8, 3.32], "Si84": [11.92, -0.25, 3.9], "Si85": [10.28, 1.97, 5.06], "Si86": [7.27, 7.92, 9.04], "Si87": [9.02, 7.87, 4.56], "Si88": [8.24, 1.74, 1.26], "Si90": [1.16, 4.81, 6.26], "Zr91": [2.5, 9.84, 5.58], "Zr92": [6.64, 10.98, 10.23], "Zr94": [1.51, 8.63, 2.46], "Zr95": [10.91, 8.35, 7.2], "Zr96": [6.27, 6.46, 3.59], "Zr97": [4.16, 8.98, 10.17], "Zr98": [8.31, 8.19, 1.12], "Zr99": [10.54, 3.54, 7.97], "Zr100": [7.43, 10.55, 3.64], "Zr102": [4.68, 9.27, 2.26], "Zr104": [11.34, 2.91, 11.02], "Zr105": [4.05, 0.97, 3.15], "Zr108": [6.14, 5.66, 0.3], "N109": [3.44, 7.68, 8.83]}}]}